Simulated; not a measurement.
{"formula": "Sr2Mg5Au3", "space_group": "Cmc2_1", "property": "plasma frequency and Fermi velocity", "method": {"name": "r²SCAN", "program": "The DFT code and BoltzTraP2 26.3.1", "known_error": "In our tests on 28 metals, its plasma frequencies missed the measured ones by 13% in the median and were mostly too high, most of all in the magnets Fe and FeSn, at 1.7 and 2.6 times the measured."}, "notes": ["BoltzTraP2 interpolated the bands from 600 irreducible k-points. The sums over the Fermi surface are at 300 K, without spin–orbit coupling. The plasma frequency is Drude's, unscreened. All electrons are taken to have one mean free path λ, which isn't calculated. Correlations that make electrons heavier are left out."], "structure": {"cell": {"a": 4.564, "b": 27.637, "c": 7.641}, "sites": [["Sr", "4a", 0, 0.0263, 0], ["Sr", "4a", 0, 0.324, 0.0661], ["Mg", "4a", 0, 0.0967, 0.3807], ["Mg", "4a", 0, 0.2082, 0.8763], ["Mg", "4a", 0, 0.2114, 0.2617], ["Mg", "4a", 0, 0.3668, 0.5495], ["Mg", "4a", 0, 0.4434, 0.1686], ["Au", "4a", 0, 0.1134, 0.7502], ["Au", "4a", 0, 0.2653, 0.5695], ["Au", "4a", 0, 0.4545, 0.7975]], "relaxed_in": "r²SCAN", "starting_structure": "a calculated one from the Alexandria database"}, "values": {"plasma_frequency_eV": 3.52, "rms_fermi_velocity_1e5_m_per_s": 4.7, "resistivity_times_mean_free_path_1e-16_ohm_m2": 20.3, "lowest_plasma_frequency_eV": 2.73, "highest_plasma_frequency_eV": 4.57, "resistivity_times_mean_free_path_along_best_axis_1e-16_ohm_m2": 12.5, "resistivity_times_mean_free_path_along_worst_axis_1e-16_ohm_m2": 34.7}, "ground_state": {"method": "r²SCAN", "program": "dft", "energy_above_hull_meV_per_atom": 55, "magnetic_order": "none"}, "notes_on_the_results": {"notes": ["The plasma frequency is 4.57 eV along a, 2.99 along c and 2.73 along b, with a root mean square of 3.52. On their own k-mesh, these sums have 0.52 states per eV and atom at the Fermi level.", "The resistivity times λ is 12.5 × 10⁻¹⁶ Ω m² along a, 25.6 along c and 34.7 along b, with a harmonic mean of 20.3."]}, "run_times": {"this_property": ["r²SCAN single point with band energies, 7 runs (20 atoms, 135 k-points): from 48 s (bands at 40 k-points) to 3.7 min (bands at 320 k-points) on 16 vCPUs, summing to 13 min.", "BoltzTraP2, band interpolation and Boltzmann transport, 4 runs (20 atoms, 12 bands): from 5 s (40 irreducible k-points) to 6 s (96 irreducible k-points) on 4 vCPUs (AMD EPYC), summing to 21 s.", "Together these used 3.5 vCPU-hours."]}}